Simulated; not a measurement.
{"formula": "Zr5Nb", "space_group": "P-62m", "property": "electric field gradients and quadrupole couplings", "method": {"name": "r²SCAN", "program": "dft", "known_error": "In our tests on 74 crystals, 83 quadrupole couplings of various elements lay typically 10% from the measured ones, and within 25% four times in five, though small ones can be far off."}, "notes": ["The gradients are for atoms at rest. Vzz is the tensor's principal value of largest size. A coupling is the size of eQVzz/h, for the isotope's tabulated quadrupole moment Q (Stone, IAEA, INDC(NDS)-0833, 2021). A site's number counts its element's sites in the structure's order."], "caution": "Some of these results are doubtful; see the notes after them.", "values": {"sites": {"Zr1": {"Vzz_1e21_V_per_m2": 6.32, "asymmetry": 0.0, "isotope": "91Zr", "quadrupole_coupling_size_MHz": 26.9, "highest_NQR_line_MHz": 8.07}, "Zr2": {"Vzz_1e21_V_per_m2": 1.76, "asymmetry": 0.64, "isotope": "91Zr", "quadrupole_coupling_size_MHz": 7.49, "highest_NQR_line_MHz": 2.1}, "Nb": {"Vzz_1e21_V_per_m2": 1.98, "asymmetry": 0.0, "Vzz_axis": "along c", "isotope": "93Nb", "quadrupole_coupling_size_MHz": 15.4, "highest_NQR_line_MHz": 2.56}}}, "structure": {"cell": {"a": 5.525, "c": 5.113}, "sites": [["Zr", "2c", "1/3", "2/3", 0], ["Zr", "3g", 0.3192, 0, 0.5], ["Nb", "1a", 0, 0, 0]], "relaxed_in": "r²SCAN", "starting_structure": "a calculated one from the Open Quantum Materials Database"}, "ground_state": {"method": "r²SCAN", "program": "dft", "energy_above_hull_meV_per_atom": 106, "magnetic_order": "none"}, "notes_on_the_results": {"notes": ["By Löwdin's projections, Nb's d orbitals hold 4.37 electrons, and dxy + dx²−y² − (dxz + dyz)/2 − dz² is +0.08, with z along the axis of Vzz. These counts move charge from anions to cations, so they compare only between sites with like neighbours, and to about 0.03 electron. A positive imbalance makes Vzz more positive, but uneven p orbitals, which aren't counted, often outweigh it.", "At Zr1 and Zr2, a coarser mesh of k-points may change the gradient by up to a quarter, or by 0.04 × 10²¹ V/m² where it is small."]}, "run_times": {"this_property": ["r²SCAN single point with electric field gradients (6 atoms, 3,600 k-points): 10 s on 16 vCPUs (Intel Xeon).", "r²SCAN single point with electric field gradients (6 atoms, 1,872 k-points): 28 s on 4 vCPUs (Intel Xeon).", "r²SCAN single point (6 atoms, 810 k-points): 23 s on 4 vCPUs (Intel Xeon).", "Together these used 6.1 vCPU-minutes."]}}